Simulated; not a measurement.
{"material": "NbN on Si(111)", "family": "metallic compounds on silicon and germanium", "design": {"semiconductor": "Si", "face": "(111)", "contact": "NbN"}, "name": "NbN on Si(111)", "semiconductor": "Si", "semiconductor_face": "(111)", "contact": "NbN", "contact_structure": "rock salt", "contact_space_group": "Fm-3m", "spin": "none, so any magnetic order is left out", "terminating_element": null, "segregated_element": null, "method": "Periodic cells of alternating semiconductor and contact, each with two interfaces and its own orientation of the contact, which takes the strain. The learned potential PET-MAD chose each cell's endings and arrangement. Our DFT code then relaxed all but the semiconductor's middle in r²SCAN (PAW, 480 eV). A barrier joins r²SCAN's Fermi level to the bulk's HSE06 band edges through the electrostatic potential in that middle, with spin–orbit coupling in the valence edge. It and the interface energy are means of the cell's two interfaces. The interface energy is against the bulk semiconductor and a bulk supercell of the strained contact that is free to distort, at the chemical potentials given, which are in the middle of any range that is left free, and against the pure element for any added atoms. That supercell has the area in which the cell was searched, and is at least 8 Å thick. The interface energy with no reservoir has each cell at the potentials that favour it least, of those that the two crystals allow. A relaxation has settled once its forces are under 0.12 eV/Å and the next step promises under 0.03 eV, or once they are under 0.35 eV/Å and two steps have gained under 0.03 eV.", "check_against_measurements": {"summary": "This method failed its comparison with measurements on such contacts. Against published barriers of 12 compound contacts on Si and Ge, half of them sputtered nitrides and most with one reading, it was 0.30 eV off (root mean square). The difference between two contacts was 0.36 eV off, which is worse than the 0.26 eV of predicting none, and had the right sign in only 7 of 18 pairs that differ by 0.2 eV or more. Three of the nitrides, including the worst miss, had an amorphous layer at the interface, which the calculation lacks, but it fails without them too. SiGe and interface energies are unchecked. So these values are this method's, and aren't known to be a real contact's.", "properties": {}}, "notes": ["every interface is clean and at 0 K; the search lets the outer 3 to 4 Å of each crystal mix, which for a reactive metal can take up most or all of the contact, as that may be only 11 Å thick", "the search is short and can miss the lowest arrangement, and the barriers have no image lowering or band bending", "the k-mesh is shifted to leave out the zone's centre, so states at a band's very edge aren't sampled; a negative barrier means that the Fermi level lies in the band, and its size is rough", "VASP supplied the band edges' small steps from the k-mesh to the true extrema, and the spin–orbit shift"], "caution": "Some of these results are doubtful; see the notes after them.", "electron_barrier_eV": 0.62, "hole_barrier_eV": 0.5, "hse06_band_gap_eV": 1.12, "interface_energy_J_per_m2": 0.88, "interface_energy_with_no_reservoir_J_per_m2": 1.58, "values_are": "means over the cells", "cells_without_a_result": 0, "barrier_standard_error_eV": 0.19, "barrier_standard_error_is": "from these cells' scatter", "chemical_potentials_against_the_elements_eV": {"Si": 0.0, "Nb": -1.11, "N": -1.11}, "cells": [{"contact_face": "(110)", "contact_strains_percent": [6.8, 1.7], "area_angstrom2": 89.7, "formula": "N55Nb48Si113", "electron_barrier_eV": 0.34, "hole_barrier_eV": 0.78, "interface_energy_J_per_m2": 1.03, "k_mesh": [4, 2, 1], "largest_force_eV_per_angstrom": 0.115, "relaxation_settled": true, "thickest_mixed_layer_angstrom": 0.5, "contact_atoms": 103, "contact_atoms_over_3.6_angstrom_from_the_semiconductors": 73, "structure_from_the_learned_potential": {"lattice_angstrom": [[0.0, 6.662, 0.0], [-13.463, -3.331, 0.0], [-6.66, -0.23, 38.277]], "species": ["Nb", "Nb", "Nb", "Nb", "N", "N", "N", "N", "N", "N", "Nb", "Nb", "N", "N", "N", "Nb", "N", "N", "N", "Nb", "Nb", "Nb", "Nb", "Nb", "Nb", "Nb", "N", "N", "N", "N", "N", "N", "Si", "Si", "N", "Si", "Si", "Si", "Si", "Si", "Si", "Si", "Si", "Si", "Si", "Si", "Si", "Si", "Si", "Si", "Si", "Si", "Si", "Si", "Si", "Si", "Si", "Si", "Si", "Si", "Si", "Si", "Si", "Si", "Si", "Si", "Si", "Si", "Si", "Si", "Si", "Si", "Si", "Si", "Si", "Si", "Si", "Si", "Si", "Si", "Si", "Si", "Si", "Si", "Si", "Si", "Si", "Si", "Si", "Si", "Si", "Si", "Si", "Si", "Si", "Si", "Si", "Si", "Si", "Si", "Si", "Si", "Si", "Si", "Si", "Si", "Si", "Si", "Si", "Si", "Si", "Si", "Si", "Si", "Si", "Si", "Si", "Si", "Si", "Si", "Si", "Si", "Si", "Si", "Si", "Si", "Si", "Si", "Si", "Si", "Si", "Si", "Si", "Si", "Si", "Si", "Si", "Si", "Si", "Si", "Si", "Si", "Si", "Si", "Si", "Si", "N", "N", "N", "N", "Nb", "N", "N", "Nb", "Nb", "Nb", "Nb", "Nb", "Nb", "Nb", "N", "N", "N", "Nb", "N", "N", "Nb", "N", "Nb", "Nb", "N", "N", "N", "N", "N", "Nb", "N", "Nb", "Nb", "Nb", "Nb", "Nb", "Nb", "Nb", "Nb", "Nb", "N", "N", "N", "N", "N", "N", "Nb", "Nb", "Nb", "Nb", "Nb", "Nb", "N", "N", "N", "N", "N", "N", "Nb", "Nb", "Nb", "Nb", "Nb", "Nb", "N", "N", "N", "N", "N", "N"], "cartesian_positions_angstrom": [[-5.369, 5.191, -16.27], [-9.842, 1.889, -16.145], [-0.948, 1.901, -16.119], [-0.966, 5.253, -16.101], [-7.602, 1.865, -16.143], [-7.632, -1.434, -16.136], [-3.149, 1.911, -16.109], [-3.173, 5.29, -16.101], [-12.17, 1.867, -16.074], [-12.174, -1.414, -16.022], [-5.36, 1.88, -16.011], [-9.872, -1.413, -16.005], [-5.485, 3.574, -14.677], [-1.064, 3.575, -14.654], [-5.46, 0.167, -14.673], [-12.52, 3.527, -14.645], [-1.073, 0.263, -14.643], [-10.018, 0.23, -14.645], [-10.024, 3.573, -14.647], [-7.804, 3.527, -14.678], [-3.212, 3.57, -14.623], [-12.524, 0.262, -14.603], [-7.85, 0.276, -14.646], [-3.171, 0.437, -14.446], [-9.964, 1.929, -13.48], [-5.4, 5.235, -13.485], [-7.573, -1.488, -13.303], [-12.172, 1.838, -13.271], [-3.371, 1.917, -13.19], [-3.251, 5.321, -13.151], [-7.864, 1.94, -13.163], [-12.405, -1.427, -13.061], [-10.933, -1.651, -12.084], [-8.669, -1.29, -11.976], [-10.7, 3.262, -11.623], [-2.364, 5.434, -11.606], [-12.064, 2.088, -11.559], [-13.436, -1.194, -11.537], [-3.712, 2.102, -11.488], [-7.509, 2.123, -11.461], [-5.721, -1.031, -10.999], [-1.889, 3.313, -10.753], [-0.403, -0.046, -10.752], [-5.626, 3.295, -10.681], [-9.23, 3.444, -10.626], [-11.635, -0.033, -10.513], [-7.658, 0.071, -10.447], [-3.834, 0.043, -10.373], [-0.063, 6.643, -8.359], [-1.889, 3.332, -8.345], [-5.727, 3.301, -8.303], [-9.586, 3.363, -8.286], [-11.547, 0.0, -8.201], [-7.73, 0.002, -8.146], [-3.806, 0.018, -8.09], [-11.567, -2.247, -7.513], [-0.017, 4.455, -7.476], [-3.812, 4.416, -7.474], [-7.656, 4.419, -7.464], [-1.883, 1.148, -7.44], [-9.637, 1.143, -7.447], [-5.773, 1.11, -7.434], [-7.693, 4.442, -5.104], [-3.846, 4.442, -5.104], [-5.77, 1.11, -5.104], [0.0, 4.442, -5.104], [-1.923, 1.11, -5.104], [-9.616, 1.11, -5.104], [-11.539, -2.221, -5.104], [-5.77, -1.11, -4.318], [-1.923, 5.552, -4.318], [-3.846, 2.221, -4.318], [-11.539, 2.221, -4.318], [0.0, 2.221, -4.318], [-7.693, 2.221, -4.318], [-9.616, -1.11, -4.318], [-5.77, -1.11, -1.963], [-1.923, 5.552, -1.963], [-3.846, 2.221, -1.963], [-11.539, 2.221, -1.963], [0.0, 2.221, -1.963], [-7.693, 2.221, -1.963], [-9.616, -1.11, -1.963], [-3.846, 0.0, -1.178], [0.0, 6.662, -1.178], [-1.923, 3.331, -1.178], [-9.616, 3.331, -1.178], [-11.539, 0.0, -1.178], [-5.77, 3.331, -1.178], [-7.693, 0.0, -1.178], [-3.846, 0.0, 1.178], [0.0, 6.662, 1.178], [-1.923, 3.331, 1.178], [-9.616, 3.331, 1.178], [-11.539, 0.0, 1.178], [-5.77, 3.331, 1.178], [-7.693, 0.0, 1.178], [-1.923, 1.11, 1.963], [-11.539, -2.221, 1.963], [0.0, 4.442, 1.963], [-7.693, 4.442, 1.963], [-9.616, 1.11, 1.963], [-3.846, 4.442, 1.963], [-5.77, 1.11, 1.963], [-1.923, 1.11, 4.318], [-11.539, -2.221, 4.318], [0.0, 4.442, 4.318], [-7.693, 4.442, 4.318], [-9.616, 1.11, 4.318], [-3.846, 4.442, 4.318], [-5.77, 1.11, 4.318], [0.0, 2.221, 5.104], [-9.616, -1.11, 5.104], [-11.539, 2.221, 5.104], [-5.77, -1.11, 5.104], [-7.693, 2.221, 5.104], [-1.923, 5.552, 5.104], [-3.846, 2.221, 5.104], [-3.818, 2.2, 7.432], [-11.58, 2.201, 7.435], [-1.964, 5.54, 7.449], [-13.43, -1.126, 7.449], [-7.702, 2.182, 7.448], [-5.773, -1.071, 7.527], [-9.628, -1.066, 7.53], [-5.759, 3.311, 8.107], [-9.644, 3.316, 8.108], [-1.888, 3.305, 8.171], [-0.046, 6.635, 8.187], [-3.82, 0.029, 8.357], [-11.584, 0.032, 8.369], [-7.698, 0.014, 8.444], [-5.737, 3.305, 10.396], [-9.664, 3.303, 10.397], [-1.907, 3.334, 10.489], [-0.029, 0.006, 10.512], [-3.677, 0.075, 10.765], [-11.738, 0.085, 10.784], [-7.701, -0.002, 10.951], [-3.842, 4.403, 11.115], [-11.552, -2.249, 11.129], [-7.701, 4.202, 11.198], [-5.596, 1.244, 11.524], [-9.795, 1.234, 11.514], [-1.635, 1.286, 11.597], [-0.342, 4.624, 11.624], [-1.143, 4.876, 13.206], [-0.913, 1.525, 13.214], [-5.524, 1.587, 13.246], [-9.866, 1.589, 13.236], [-7.663, 1.67, 13.482], [-5.519, 4.985, 13.484], [-9.935, -1.693, 13.513], [-3.358, 4.95, 13.542], [-7.658, -1.664, 13.577], [-12.116, -1.735, 13.551], [-9.97, 3.16, 14.549], [-5.55, 3.194, 14.631], [-1.126, -0.085, 14.692], [-1.054, 3.214, 14.67], [-3.286, 3.335, 14.725], [-12.172, 3.318, 14.74], [-12.27, -0.055, 14.735], [-5.536, -0.011, 14.821], [-3.285, -0.045, 14.783], [-7.763, 3.358, 14.83], [-10.087, -0.04, 14.831], [-7.805, 0.037, 14.829], [-12.09, 1.595, 16.107], [-3.078, 1.708, 16.139], [-0.869, 4.934, 16.168], [-0.847, 1.567, 16.199], [-9.866, 1.763, 16.265], [-5.329, 1.728, 16.28], [-5.357, 4.908, 16.321], [-7.569, 1.709, 16.237], [-9.861, -1.688, 16.329], [-3.102, 4.975, 16.368], [-12.049, -1.656, 16.357], [-7.597, -1.608, 16.381], [-1.098, 3.284, 17.61], [-5.571, 3.326, 17.82], [-10.07, 3.369, 17.793], [-1.087, -0.062, 17.637], [-5.565, 0.007, 17.678], [-10.083, 0.055, 17.7], [-7.814, 3.324, 17.768], [-12.296, 3.249, 17.698], [-3.318, 0.078, 17.728], [-7.812, 0.087, 17.775], [-12.335, 0.02, 17.727], [-3.327, 3.257, 17.772], [-3.11, 5.021, 19.159], [-7.57, -1.643, 19.221], [-12.082, -1.694, 19.19], [-3.095, 1.65, 19.272], [-7.582, 1.708, 19.297], [-12.087, 1.638, 19.193], [-9.827, -1.611, 19.221], [-0.889, 1.634, 19.174], [-5.359, 1.615, 19.258], [-9.853, 1.686, 19.24], [-0.885, 4.948, 19.175], [-5.348, 5.045, 19.242], [-5.576, 0.009, 20.799], [-10.062, 0.011, 20.699], [-1.076, 3.304, 20.728], [-5.585, 3.331, 20.718], [-10.065, 3.367, 20.724], [-1.081, -0.015, 20.716], [-12.295, 0.021, 20.652], [-3.326, 3.323, 20.672], [-7.834, 3.38, 20.68], [-12.307, 3.248, 20.641], [-3.332, 0.01, 20.692], [-7.818, 0.001, 20.668]]}, "structure_relaxed_in_r2scan": {"lattice_angstrom": [[0.0, 6.662, 0.0], [-13.463, -3.331, 0.0], [-6.646, -0.136, 38.343]], "species": ["Nb", "Nb", "Nb", "Nb", "N", "N", "N", "N", "N", "N", "Nb", "Nb", "N", "N", "N", "Nb", "N", "N", "N", "Nb", "Nb", "Nb", "Nb", "Nb", "Nb", "Nb", "N", "N", "N", "N", "N", "N", "Si", "Si", "N", "Si", "Si", "Si", "Si", "Si", "Si", "Si", "Si", "Si", "Si", "Si", "Si", "Si", "Si", "Si", "Si", "Si", "Si", "Si", "Si", "Si", "Si", "Si", "Si", "Si", "Si", "Si", "Si", "Si", "Si", "Si", "Si", "Si", "Si", "Si", "Si", "Si", "Si", "Si", "Si", "Si", "Si", "Si", "Si", "Si", "Si", "Si", "Si", "Si", "Si", "Si", "Si", "Si", "Si", "Si", "Si", "Si", "Si", "Si", "Si", "Si", "Si", "Si", "Si", "Si", "Si", "Si", "Si", "Si", "Si", "Si", "Si", "Si", "Si", "Si", "Si", "Si", "Si", "Si", "Si", "Si", "Si", "Si", "Si", "Si", "Si", "Si", "Si", "Si", "Si", "Si", "Si", "Si", "Si", "Si", "Si", "Si", "Si", "Si", "Si", "Si", "Si", "Si", "Si", "Si", "Si", "Si", "Si", "Si", "Si", "Si", "N", "N", "N", "N", "Nb", "N", "N", "Nb", "Nb", "Nb", "Nb", "Nb", "Nb", "Nb", "N", "N", "N", "Nb", "N", "N", "Nb", "N", "Nb", "Nb", "N", "N", "N", "N", "N", "Nb", "N", "Nb", "Nb", "Nb", "Nb", "Nb", "Nb", "Nb", "Nb", "Nb", "N", "N", "N", "N", "N", "N", "Nb", "Nb", "Nb", "Nb", "Nb", "Nb", "N", "N", "N", "N", "N", "N", "Nb", "Nb", "Nb", "Nb", "Nb", "Nb", "N", "N", "N", "N", "N", "N"], "cartesian_positions_angstrom": [[-5.373, 5.106, -16.314], [-9.902, 1.825, -16.104], [-1.029, 1.887, -16.211], [-0.967, 5.358, -16.013], [-7.675, 1.978, -16.145], [-7.686, -1.532, -16.199], [-3.245, 1.776, -16.126], [-3.205, 5.404, -16.109], [-12.179, 1.75, -16.121], [-12.246, -1.375, -16.006], [-5.45, 1.939, -15.86], [-9.896, -1.424, -15.843], [-5.512, 3.542, -14.634], [-1.07, 3.572, -14.677], [-5.48, 0.176, -14.684], [-12.501, 3.476, -14.652], [-1.099, 0.307, -14.611], [-10.053, 0.155, -14.578], [-10.058, 3.59, -14.598], [-7.834, 3.552, -14.645], [-3.186, 3.589, -14.68], [-12.56, 0.301, -14.62], [-7.818, 0.219, -14.697], [-3.136, 0.474, -14.416], [-9.967, 1.872, -13.487], [-5.441, 5.251, -13.505], [-7.594, -1.55, -13.264], [-12.177, 1.767, -13.237], [-3.395, 1.909, -13.171], [-3.276, 5.35, -13.166], [-7.88, 1.982, -13.171], [-12.422, -1.396, -13.048], [-10.934, -1.647, -12.109], [-8.681, -1.282, -11.934], [-10.738, 3.267, -11.619], [-2.399, 5.435, -11.606], [-12.071, 2.08, -11.533], [-13.435, -1.193, -11.529], [-3.727, 2.118, -11.478], [-7.531, 2.159, -11.462], [-5.734, -1.021, -11.001], [-1.901, 3.31, -10.766], [-0.426, -0.058, -10.764], [-5.64, 3.303, -10.692], [-9.272, 3.462, -10.612], [-11.633, -0.042, -10.493], [-7.651, 0.103, -10.45], [-3.848, 0.05, -10.376], [-0.083, 6.636, -8.359], [-1.89, 3.332, -8.348], [-5.738, 3.298, -8.305], [-9.603, 3.358, -8.278], [-11.551, -0.002, -8.185], [-7.732, 0.002, -8.148], [-3.812, 0.021, -8.09], [-11.584, -2.252, -7.511], [-0.02, 4.449, -7.471], [-3.819, 4.412, -7.48], [-7.665, 4.416, -7.466], [-1.889, 1.147, -7.438], [-9.64, 1.138, -7.441], [-5.779, 1.109, -7.434], [-7.693, 4.442, -5.104], [-3.846, 4.442, -5.104], [-5.77, 1.11, -5.104], [0.0, 4.442, -5.104], [-1.923, 1.11, -5.104], [-9.616, 1.11, -5.104], [-11.539, -2.221, -5.104], [-5.77, -1.11, -4.318], [-1.923, 5.552, -4.318], [-3.846, 2.221, -4.318], [-11.539, 2.221, -4.318], [0.0, 2.221, -4.318], [-7.693, 2.221, -4.318], [-9.616, -1.11, -4.318], [-5.77, -1.11, -1.963], [-1.923, 5.552, -1.963], [-3.846, 2.221, -1.963], [-11.539, 2.221, -1.963], [0.0, 2.221, -1.963], [-7.693, 2.221, -1.963], [-9.616, -1.11, -1.963], [-3.846, 0.0, -1.178], [0.0, 6.662, -1.178], [-1.923, 3.331, -1.178], [-9.616, 3.331, -1.178], [-11.539, 0.0, -1.178], [-5.77, 3.331, -1.178], [-7.693, 0.0, -1.178], [-3.846, 0.0, 1.178], [0.0, 6.662, 1.178], [-1.923, 3.331, 1.178], [-9.616, 3.331, 1.178], [-11.539, 0.0, 1.178], [-5.77, 3.331, 1.178], [-7.693, 0.0, 1.178], [-1.923, 1.11, 1.963], [-11.539, -2.221, 1.963], [0.0, 4.442, 1.963], [-7.693, 4.442, 1.963], [-9.616, 1.11, 1.963], [-3.846, 4.442, 1.963], [-5.77, 1.11, 1.963], [-1.923, 1.11, 4.318], [-11.539, -2.221, 4.318], [0.0, 4.442, 4.318], [-7.693, 4.442, 4.318], [-9.616, 1.11, 4.318], [-3.846, 4.442, 4.318], [-5.77, 1.11, 4.318], [0.0, 2.221, 5.104], [-9.616, -1.11, 5.104], [-11.539, 2.221, 5.104], [-5.77, -1.11, 5.104], [-7.693, 2.221, 5.104], [-1.923, 5.552, 5.104], [-3.846, 2.221, 5.104], [-3.818, 2.206, 7.437], [-11.563, 2.198, 7.441], [-1.96, 5.542, 7.436], [-13.429, -1.125, 7.444], [-7.69, 2.199, 7.443], [-5.766, -1.066, 7.521], [-9.634, -1.066, 7.532], [-5.752, 3.32, 8.131], [-9.628, 3.317, 8.132], [-1.882, 3.31, 8.165], [-0.039, 6.627, 8.157], [-3.809, 0.028, 8.341], [-11.594, 0.025, 8.375], [-7.697, 0.023, 8.405], [-5.74, 3.27, 10.43], [-9.643, 3.258, 10.431], [-1.896, 3.348, 10.486], [-0.02, -0.009, 10.473], [-3.647, 0.051, 10.756], [-11.768, 0.046, 10.817], [-7.7, -0.035, 10.884], [-3.832, 4.378, 11.139], [-11.548, -2.316, 11.156], [-7.693, 4.211, 11.226], [-5.585, 1.166, 11.503], [-9.8, 1.151, 11.504], [-1.625, 1.282, 11.542], [-0.35, 4.646, 11.643], [-1.087, 4.978, 13.246], [-0.92, 1.512, 13.168], [-5.543, 1.542, 13.228], [-9.824, 1.537, 13.234], [-7.674, 1.785, 13.405], [-5.491, 4.985, 13.522], [-9.876, -1.661, 13.596], [-3.414, 4.968, 13.583], [-7.57, -1.636, 13.664], [-12.058, -1.67, 13.564], [-9.935, 3.115, 14.496], [-5.574, 3.099, 14.597], [-1.039, 0.011, 14.609], [-1.011, 3.227, 14.718], [-3.276, 3.367, 14.737], [-12.147, 3.326, 14.683], [-12.253, 0.062, 14.723], [-5.39, 0.01, 14.909], [-3.194, 0.07, 14.764], [-7.761, 3.41, 14.836], [-10.091, -0.086, 14.921], [-7.728, 0.108, 14.78], [-12.202, 1.744, 15.976], [-3.009, 1.836, 16.084], [-0.985, 4.989, 16.223], [-0.853, 1.455, 16.227], [-9.94, 1.823, 16.256], [-5.392, 1.813, 16.299], [-5.393, 4.854, 16.342], [-7.626, 1.751, 16.145], [-9.861, -1.684, 16.359], [-3.26, 5.08, 16.41], [-12.075, -1.639, 16.332], [-7.526, -1.57, 16.459], [-1.027, 3.22, 17.518], [-5.483, 3.344, 17.985], [-10.035, 3.463, 17.848], [-1.042, -0.086, 17.916], [-5.519, 0.046, 17.635], [-9.983, 0.137, 17.776], [-7.718, 3.299, 17.729], [-12.224, 3.217, 17.737], [-3.26, 0.166, 17.72], [-7.742, 0.205, 17.768], [-12.242, -0.011, 17.72], [-3.224, 3.3, 17.783], [-3.073, 5.116, 19.182], [-7.525, -1.628, 19.118], [-12.154, -1.732, 19.31], [-3.09, 1.614, 19.261], [-7.566, 1.77, 19.443], [-12.038, 1.492, 19.156], [-9.856, -1.621, 19.248], [-0.893, 1.79, 19.228], [-5.376, 1.54, 19.282], [-9.834, 1.852, 19.287], [-0.873, 4.809, 19.212], [-5.339, 5.179, 19.308], [-5.524, 0.066, 20.993], [-10.009, 0.034, 20.552], [-1.02, 3.423, 20.934], [-5.532, 3.353, 20.609], [-9.986, 3.444, 20.957], [-0.98, 0.018, 20.541], [-12.214, 0.079, 20.727], [-3.203, 3.286, 20.75], [-7.742, 3.573, 20.74], [-12.216, 3.147, 20.711], [-3.242, 0.096, 20.774], [-7.73, -0.028, 20.681]]}}, {"contact_face": "(100)", "contact_strains_percent": [6.8, -1.3], "area_angstrom2": 102.5, "formula": "N69Nb69Si130", "electron_barrier_eV": 0.88, "hole_barrier_eV": 0.24, "interface_energy_J_per_m2": 1.46, "rough_electron_barriers_at_the_semiconductors_upper_and_lower_faces_from_the_field_in_its_middle_eV": [0.95, 0.81], "k_mesh": [4, 2, 1], "largest_force_eV_per_angstrom": 0.11, "relaxation_settled": true, "thickest_mixed_layer_angstrom": 0.0, "contact_atoms": 138, "contact_atoms_over_3.6_angstrom_from_the_semiconductors": 96, "structure_from_the_learned_potential": {"lattice_angstrom": [[0.0, 6.662, 0.0], [-15.386, 0.0, 0.0], [0.879, -1.303, 41.284]], "species": ["N", "N", "N", "N", "N", "N", "Nb", "N", "Nb", "N", "Nb", "N", "Nb", "Nb", "Nb", "Nb", "Nb", "Nb", "N", "Nb", "N", "Nb", "Nb", "Nb", "Nb", "Nb", "Nb", "Nb", "Nb", "Nb", "N", "N", "N", "N", "N", "N", "N", "N", "Si", "Si", "Si", "Si", "Si", "Si", "Si", "Si", "Si", "Si", "Si", "Si", "Si", "Si", "Si", "Si", "Si", "Si", "Si", "Si", "Si", "Si", "Si", "Si", "Si", "Si", "Si", "Si", "Si", "Si", "Si", "Si", "Si", "Si", "Si", "Si", "Si", "Si", "Si", "Si", "Si", "Si", "Si", "Si", "Si", "Si", "Si", "Si", "Si", "Si", "Si", "Si", "Si", "Si", "Si", "Si", "Si", "Si", "Si", "Si", "Si", "Si", "Si", "Si", "Si", "Si", "Si", "Si", "Si", "Si", "Si", "Si", "Si", "Si", "Si", "Si", "Si", "Si", "Si", "Si", "Si", "Si", "Si", "Si", "Si", "Si", "Si", "Si", "Si", "Si", "Si", "Si", "Si", "Si", "Si", "Si", "Si", "Si", "Si", "Si", "Si", "Si", "Si", "Si", "Si", "Si", "Si", "Si", "Si", "Si", "Si", "Si", "Si", "Si", "Si", "Si", "Si", "Si", "Si", "Si", "Si", "Si", "Si", "Si", "Si", "Si", "Si", "Si", "Si", "Si", "N", "N", "N", "N", "N", "N", "N", "N", "N", "Nb", "Nb", "Nb", "N", "Nb", "Nb", "Nb", "Nb", "Nb", "Nb", "Nb", "Nb", "Nb", "Nb", "Nb", "Nb", "Nb", "Nb", "Nb", "Nb", "Nb", "N", "N", "N", "N", "N", "N", "N", "N", "N", "N", "Nb", "Nb", "Nb", "Nb", "Nb", "Nb", "Nb", "Nb", "Nb", "Nb", "N", "N", "N", "N", "N", "N", "N", "N", "N", "N", "Nb", "Nb", "Nb", "Nb", "Nb", "Nb", "Nb", "Nb", "Nb", "Nb", "N", "N", "N", "N", "N", "N", "N", "N", "N", "N", "Nb", "Nb", "Nb", "Nb", "Nb", "Nb", "Nb", "Nb", "Nb", "Nb", "N", "N", "N", "N", "N", "N", "N", "N", "N", "N"], "cartesian_positions_angstrom": [[-14.951, 2.28, -16.365], [-2.629, 5.624, -16.348], [-11.905, 2.478, -16.377], [-8.845, 5.741, -16.346], [-14.941, 5.862, -16.301], [-11.898, 5.565, -16.295], [-7.096, 0.62, -16.354], [-2.644, 2.44, -16.289], [-4.352, 3.806, -16.322], [-8.771, 2.226, -16.302], [-10.503, 0.696, -16.307], [-5.662, 5.614, -16.245], [-13.586, 4.057, -16.318], [-0.951, 4.09, -16.276], [-13.26, 0.712, -16.313], [-1.261, 0.72, -16.265], [-4.138, 0.698, -16.226], [-10.218, 3.974, -16.265], [-5.774, 2.261, -16.3], [-7.32, 4.029, -16.276], [-7.546, 0.576, -14.269], [-2.511, 2.516, -14.207], [-8.821, 2.566, -14.243], [-9.084, 5.589, -14.197], [-15.029, 2.446, -14.192], [-11.806, 2.22, -14.201], [-14.805, 5.696, -14.175], [-11.997, 5.672, -14.193], [-2.383, 5.769, -14.167], [-5.621, 5.186, -14.164], [-13.417, 3.932, -14.192], [-4.017, 4.086, -14.166], [-0.993, 0.747, -14.122], [-13.41, 0.757, -14.162], [-10.412, 0.652, -14.138], [-10.476, 3.95, -14.094], [-7.427, 4.113, -14.098], [-0.993, 4.126, -14.079], [-4.308, 0.835, -13.501], [-6.583, 0.932, -12.923], [-9.573, 5.594, -11.506], [-13.464, 5.569, -11.52], [-11.597, 2.256, -11.506], [-15.316, 2.257, -11.498], [-1.989, 5.586, -11.484], [-3.793, 2.154, -11.432], [-5.791, 5.596, -11.373], [-7.7, 2.198, -11.301], [-0.013, 0.031, -10.685], [-1.867, 3.35, -10.679], [-9.688, 3.375, -10.668], [-11.537, 0.036, -10.679], [-5.736, 3.323, -10.656], [-13.456, 3.384, -10.598], [-3.843, 6.642, -10.507], [-7.734, 6.628, -10.463], [-15.372, 6.664, -8.302], [-1.92, 3.327, -8.295], [-9.609, 3.329, -8.289], [-11.549, 6.662, -8.298], [-5.741, 3.343, -8.273], [-13.457, 3.348, -8.252], [-3.844, 6.669, -8.182], [-7.693, 6.66, -8.144], [-0.001, 4.451, -7.475], [-13.461, 1.116, -7.476], [-11.53, 4.451, -7.47], [-1.9, 1.116, -7.466], [-9.64, 1.116, -7.463], [-7.684, 4.417, -7.459], [-3.825, 4.436, -7.455], [-5.762, 1.13, -7.443], [-5.77, 1.11, -5.104], [-7.693, 4.442, -5.104], [-1.923, 1.11, -5.104], [-3.846, 4.442, -5.104], [-13.462, 1.11, -5.104], [0.0, 4.442, -5.104], [-9.616, 1.11, -5.104], [-11.539, 4.442, -5.104], [-3.846, 2.221, -4.318], [-5.77, 5.552, -4.318], [0.0, 2.221, -4.318], [-1.923, 5.552, -4.318], [-11.539, 2.221, -4.318], [-13.462, 5.552, -4.318], [-7.693, 2.221, -4.318], [-9.616, 5.552, -4.318], [-3.846, 2.221, -1.963], [-5.77, 5.552, -1.963], [0.0, 2.221, -1.963], [-1.923, 5.552, -1.963], [-11.539, 2.221, -1.963], [-13.462, 5.552, -1.963], [-7.693, 2.221, -1.963], [-9.616, 5.552, -1.963], [-1.923, 3.331, -1.178], [-3.846, 0.0, -1.178], [-13.462, 3.331, -1.178], [0.0, 6.662, -1.178], [-9.616, 3.331, -1.178], [-11.539, 6.662, -1.178], [-5.77, 3.331, -1.178], [-7.693, 6.662, -1.178], [-1.923, 3.331, 1.178], [-3.846, 6.662, 1.178], [-13.462, 3.331, 1.178], [0.0, 6.662, 1.178], [-9.616, 3.331, 1.178], [-11.539, 6.662, 1.178], [-5.77, 3.331, 1.178], [-7.693, 6.662, 1.178], [0.0, 4.442, 1.963], [-1.923, 1.11, 1.963], [-11.539, 4.442, 1.963], [-13.462, 1.11, 1.963], [-7.693, 4.442, 1.963], [-9.616, 1.11, 1.963], [-3.846, 4.442, 1.963], [-5.77, 1.11, 1.963], [0.0, 4.442, 4.318], [-1.923, 1.11, 4.318], [-11.539, 4.442, 4.318], [-13.462, 1.11, 4.318], [-7.693, 4.442, 4.318], [-9.616, 1.11, 4.318], [-3.846, 4.442, 4.318], [-5.77, 1.11, 4.318], [-13.462, 5.552, 5.104], [0.0, 2.221, 5.104], [-9.616, 5.552, 5.104], [-11.539, 2.221, 5.104], [-5.77, 5.552, 5.104], [-7.693, 2.221, 5.104], [-1.923, 5.552, 5.104], [-3.846, 2.221, 5.104], [-7.694, 2.212, 7.456], [-1.933, 5.545, 7.456], [-5.782, 5.554, 7.462], [-3.844, 2.224, 7.462], [-11.554, 2.212, 7.466], [-0.016, 2.224, 7.47], [-13.461, 5.544, 7.468], [-9.617, 5.555, 7.471], [-9.622, 3.321, 8.224], [-15.395, 6.654, 8.228], [-5.772, 3.329, 8.238], [-3.855, 6.66, 8.238], [-13.478, 3.325, 8.275], [-11.539, 6.658, 8.282], [-7.696, 0.006, 8.289], [-1.933, 3.34, 8.294], [-9.618, 3.3, 10.563], [-0.025, 6.641, 10.569], [-5.786, 3.324, 10.589], [-3.852, 6.658, 10.587], [-13.475, 3.29, 10.648], [-11.554, 6.618, 10.66], [-7.673, 6.634, 10.674], [-1.963, 3.317, 10.68], [-7.717, 4.394, 11.444], [-1.93, 1.077, 11.449], [-5.721, 1.129, 11.468], [-3.922, 4.469, 11.474], [-9.621, 1.104, 11.449], [-11.513, 4.383, 11.453], [-0.006, 4.446, 11.458], [-13.519, 1.065, 11.46], [-3.346, 2.784, 14.055], [-6.357, 6.093, 14.063], [-9.449, 5.929, 14.03], [-0.276, 2.654, 14.066], [-12.581, 5.898, 14.089], [-12.508, 2.572, 14.106], [-0.253, 6.145, 14.089], [-9.471, 2.769, 14.097], [-6.392, 2.798, 14.127], [-14.339, 4.358, 14.087], [-10.769, 0.976, 14.073], [-4.884, 1.106, 14.113], [-3.322, 6.158, 14.157], [-4.821, 4.384, 14.121], [-7.812, 4.524, 14.12], [-1.905, 1.234, 14.132], [-11.129, 4.114, 14.116], [-8.035, 1.019, 14.11], [-13.961, 0.798, 14.122], [-1.681, 4.425, 14.135], [-9.328, 6.075, 16.187], [-0.358, 2.825, 16.219], [-6.483, 5.934, 16.227], [-9.642, 2.62, 16.246], [-3.327, 2.597, 16.233], [-0.094, 5.949, 16.241], [-6.322, 2.92, 16.257], [-12.719, 5.97, 16.247], [-12.379, 2.606, 16.269], [-3.347, 6.303, 16.276], [-7.894, 1.164, 16.204], [-14.032, 4.184, 16.225], [-1.852, 4.514, 16.217], [-11.034, 0.82, 16.188], [-5.006, 1.087, 16.235], [-4.744, 4.496, 16.245], [-11.018, 4.441, 16.228], [-1.677, 1.024, 16.297], [-8.036, 4.266, 16.285], [-14.1, 1.124, 16.232], [-14.223, 4.423, 18.411], [-11.046, 4.241, 18.368], [-7.756, 4.396, 18.449], [-4.994, 4.389, 18.437], [-1.616, 4.408, 18.418], [-13.964, 0.995, 18.38], [-10.949, 1.087, 18.374], [-8.093, 1.021, 18.411], [-4.711, 1.085, 18.412], [-1.943, 1.081, 18.473], [-0.219, 2.611, 18.456], [-12.611, 2.728, 18.487], [-9.418, 2.807, 18.473], [-6.414, 2.58, 18.464], [-3.304, 2.886, 18.438], [-0.254, 6.208, 18.453], [-12.484, 5.991, 18.472], [-9.5, 5.925, 18.429], [-6.386, 6.196, 18.433], [-3.317, 5.938, 18.495], [-12.727, 2.784, 20.669], [-9.38, 2.591, 20.651], [-6.425, 2.818, 20.624], [-3.355, 2.532, 20.588], [-0.086, 2.818, 20.648], [-12.362, 6.103, 20.664], [-9.585, 6.147, 20.623], [-6.374, 5.834, 20.579], [-3.205, 6.132, 20.666], [-0.352, 5.99, 20.623], [-14.082, 0.974, 20.58], [-11.072, 1.228, 20.564], [-7.848, 0.945, 20.58], [-4.927, 0.953, 20.578], [-1.655, 1.148, 20.647], [-14.035, 4.589, 20.602], [-11.0, 4.306, 20.596], [-8.059, 4.408, 20.611], [-4.741, 4.338, 20.641], [-1.823, 4.261, 20.593], [-10.896, 0.951, 22.737], [-8.077, 1.03, 22.742], [-4.69, 0.929, 22.775], [-1.906, 0.928, 22.804], [-14.061, 1.25, 22.753], [-11.053, 4.541, 22.788], [-7.749, 4.28, 22.782], [-5.007, 4.291, 22.833], [-1.647, 4.438, 22.773], [-14.108, 4.274, 22.776], [-12.638, 6.13, 22.784], [-9.362, 5.896, 22.775], [-6.4, 6.1, 22.745], [-3.344, 5.808, 22.855], [-0.169, 6.132, 22.792], [-12.406, 2.731, 22.785], [-9.484, 2.813, 22.799], [-6.363, 2.463, 22.773], [-3.314, 2.738, 22.783], [-0.351, 2.634, 22.812]]}, "structure_relaxed_in_r2scan": {"lattice_angstrom": [[0.0, 6.662, 0.0], [-15.386, 0.0, 0.0], [0.894, -1.325, 41.2]], "species": ["N", "N", "N", "N", "N", "N", "Nb", "N", "Nb", "N", "Nb", "N", "Nb", "Nb", "Nb", "Nb", "Nb", "Nb", "N", "Nb", "N", "Nb", "Nb", "Nb", "Nb", "Nb", "Nb", "Nb", "Nb", "Nb", "N", "N", "N", "N", "N", "N", "N", "N", "Si", "Si", "Si", "Si", "Si", "Si", "Si", "Si", "Si", "Si", "Si", "Si", "Si", "Si", "Si", "Si", "Si", "Si", "Si", "Si", "Si", "Si", "Si", "Si", "Si", "Si", "Si", "Si", "Si", "Si", "Si", "Si", "Si", "Si", "Si", "Si", "Si", "Si", "Si", "Si", "Si", "Si", "Si", "Si", "Si", "Si", "Si", "Si", "Si", "Si", "Si", "Si", "Si", "Si", "Si", "Si", "Si", "Si", "Si", "Si", "Si", "Si", "Si", "Si", "Si", "Si", "Si", "Si", "Si", "Si", "Si", "Si", "Si", "Si", "Si", "Si", "Si", "Si", "Si", "Si", "Si", "Si", "Si", "Si", "Si", "Si", "Si", "Si", "Si", "Si", "Si", "Si", "Si", "Si", "Si", "Si", "Si", "Si", "Si", "Si", "Si", "Si", "Si", "Si", "Si", "Si", "Si", "Si", "Si", "Si", "Si", "Si", "Si", "Si", "Si", "Si", "Si", "Si", "Si", "Si", "Si", "Si", "Si", "Si", "Si", "Si", "Si", "Si", "Si", "Si", "N", "N", "N", "N", "N", "N", "N", "N", "N", "Nb", "Nb", "Nb", "N", "Nb", "Nb", "Nb", "Nb", "Nb", "Nb", "Nb", "Nb", "Nb", "Nb", "Nb", "Nb", "Nb", "Nb", "Nb", "Nb", "Nb", "N", "N", "N", "N", "N", "N", "N", "N", "N", "N", "Nb", "Nb", "Nb", "Nb", "Nb", "Nb", "Nb", "Nb", "Nb", "Nb", "N", "N", "N", "N", "N", "N", "N", "N", "N", "N", "Nb", "Nb", "Nb", "Nb", "Nb", "Nb", "Nb", "Nb", "Nb", "Nb", "N", "N", "N", "N", "N", "N", "N", "N", "N", "N", "Nb", "Nb", "Nb", "Nb", "Nb", "Nb", "Nb", "Nb", "Nb", "Nb", "N", "N", "N", "N", "N", "N", "N", "N", "N", "N"], "cartesian_positions_angstrom": [[-14.916, 2.294, -16.383], [-2.565, 5.665, -16.332], [-11.876, 2.458, -16.393], [-8.808, 5.737, -16.335], [-14.928, 5.899, -16.322], [-11.875, 5.491, -16.301], [-7.025, 0.717, -16.317], [-2.61, 2.496, -16.306], [-4.337, 3.771, -16.368], [-8.745, 2.18, -16.326], [-10.508, 0.608, -16.27], [-5.635, 5.595, -16.249], [-13.607, 4.02, -16.304], [-0.887, 4.108, -16.282], [-13.165, 0.708, -16.342], [-1.197, 0.798, -16.189], [-4.095, 0.675, -16.185], [-10.175, 3.932, -16.24], [-5.753, 2.306, -16.249], [-7.369, 4.018, -16.299], [-7.541, 0.58, -14.241], [-2.525, 2.533, -14.216], [-8.722, 2.602, -14.233], [-9.198, 5.715, -14.15], [-15.135, 2.308, -14.126], [-11.73, 2.288, -14.163], [-14.714, 5.626, -14.195], [-11.92, 5.656, -14.192], [-2.271, 5.75, -14.131], [-5.574, 5.194, -14.171], [-13.378, 3.895, -14.246], [-3.992, 4.111, -14.205], [-0.981, 0.675, -13.993], [-13.398, 0.791, -14.242], [-10.387, 0.764, -14.041], [-10.406, 3.957, -14.012], [-7.38, 4.091, -14.123], [-0.944, 4.08, -14.028], [-4.343, 0.868, -13.507], [-6.61, 0.93, -12.858], [-9.583, 5.625, -11.459], [-13.479, 5.572, -11.524], [-11.62, 2.257, -11.468], [-15.322, 2.249, -11.442], [-1.991, 5.588, -11.435], [-3.825, 2.15, -11.405], [-5.814, 5.603, -11.358], [-7.724, 2.231, -11.26], [-0.019, 0.025, -10.66], [-1.869, 3.351, -10.678], [-9.727, 3.401, -10.658], [-11.554, 0.04, -10.664], [-5.754, 3.33, -10.634], [-13.467, 3.396, -10.592], [-3.864, 6.631, -10.494], [-7.746, 6.65, -10.433], [-15.38, 6.662, -8.287], [-1.929, 3.327, -8.29], [-9.615, 3.33, -8.283], [-11.558, 6.66, -8.289], [-5.745, 3.352, -8.254], [-13.459, 3.352, -8.244], [-3.85, 6.672, -8.167], [-7.684, 6.672, -8.118], [-0.003, 4.447, -7.474], [-13.467, 1.116, -7.473], [-11.535, 4.45, -7.466], [-1.904, 1.119, -7.465], [-9.648, 1.115, -7.463], [-7.693, 4.422, -7.46], [-3.828, 4.436, -7.454], [-5.758, 1.138, -7.432], [-5.77, 1.11, -5.104], [-7.693, 4.442, -5.104], [-1.923, 1.11, -5.104], [-3.846, 4.442, -5.104], [-13.462, 1.11, -5.104], [0.0, 4.442, -5.104], [-9.616, 1.11, -5.104], [-11.539, 4.442, -5.104], [-3.846, 2.221, -4.318], [-5.77, 5.552, -4.318], [0.0, 2.221, -4.318], [-1.923, 5.552, -4.318], [-11.539, 2.221, -4.318], [-13.462, 5.552, -4.318], [-7.693, 2.221, -4.318], [-9.616, 5.552, -4.318], [-3.846, 2.221, -1.963], [-5.77, 5.552, -1.963], [0.0, 2.221, -1.963], [-1.923, 5.552, -1.963], [-11.539, 2.221, -1.963], [-13.462, 5.552, -1.963], [-7.693, 2.221, -1.963], [-9.616, 5.552, -1.963], [-1.923, 3.331, -1.178], [-3.846, 0.0, -1.178], [-13.462, 3.331, -1.178], [0.0, 6.662, -1.178], [-9.616, 3.331, -1.178], [-11.539, 6.662, -1.178], [-5.77, 3.331, -1.178], [-7.693, 6.662, -1.178], [-1.923, 3.331, 1.178], [-3.846, 6.662, 1.178], [-13.462, 3.331, 1.178], [0.0, 6.662, 1.178], [-9.616, 3.331, 1.178], [-11.539, 6.662, 1.178], [-5.77, 3.331, 1.178], [-7.693, 6.662, 1.178], [0.0, 4.442, 1.963], [-1.923, 1.11, 1.963], [-11.539, 4.442, 1.963], [-13.462, 1.11, 1.963], [-7.693, 4.442, 1.963], [-9.616, 1.11, 1.963], [-3.846, 4.442, 1.963], [-5.77, 1.11, 1.963], [0.0, 4.442, 4.318], [-1.923, 1.11, 4.318], [-11.539, 4.442, 4.318], [-13.462, 1.11, 4.318], [-7.693, 4.442, 4.318], [-9.616, 1.11, 4.318], [-3.846, 4.442, 4.318], [-5.77, 1.11, 4.318], [-13.462, 5.552, 5.104], [0.0, 2.221, 5.104], [-9.616, 5.552, 5.104], [-11.539, 2.221, 5.104], [-5.77, 5.552, 5.104], [-7.693, 2.221, 5.104], [-1.923, 5.552, 5.104], [-3.846, 2.221, 5.104], [-7.695, 2.214, 7.452], [-1.928, 5.546, 7.456], [-5.778, 5.547, 7.46], [-3.848, 2.214, 7.462], [-11.55, 2.215, 7.465], [-0.007, 2.225, 7.465], [-13.457, 5.547, 7.465], [-9.615, 5.55, 7.462], [-9.62, 3.318, 8.213], [-15.386, 6.654, 8.211], [-5.772, 3.322, 8.231], [-3.855, 6.651, 8.239], [-13.474, 3.33, 8.26], [-11.532, 6.659, 8.255], [-7.698, 0.002, 8.245], [-1.93, 3.333, 8.251], [-9.611, 3.294, 10.559], [-0.002, 6.629, 10.558], [-5.78, 3.311, 10.583], [-3.85, 6.627, 10.593], [-13.454, 3.284, 10.641], [-11.537, 6.617, 10.63], [-7.689, 6.629, 10.61], [-1.942, 3.296, 10.621], [-7.709, 4.404, 11.366], [-1.914, 1.062, 11.358], [-5.772, 1.108, 11.397], [-3.868, 4.424, 11.414], [-9.609, 1.102, 11.409], [-11.511, 4.396, 11.399], [-0.012, 4.435, 11.398], [-13.476, 1.055, 11.405], [-3.223, 2.631, 13.922], [-6.38, 5.971, 13.928], [-9.413, 5.937, 13.945], [-0.178, 2.541, 13.867], [-12.515, 5.995, 14.091], [-12.481, 2.69, 14.083], [-0.172, 6.09, 14.048], [-9.428, 2.83, 14.027], [-6.223, 2.855, 14.128], [-14.262, 4.205, 13.994], [-10.71, 0.972, 14.055], [-5.047, 0.781, 13.994], [-3.378, 6.189, 14.142], [-4.567, 4.114, 14.026], [-7.841, 4.588, 14.035], [-1.803, 1.243, 14.026], [-11.038, 4.157, 14.046], [-8.062, 1.09, 14.04], [-13.999, 0.775, 14.041], [-1.502, 4.344, 14.041], [-9.231, 6.07, 16.135], [-0.333, 2.717, 16.074], [-6.501, 6.107, 16.141], [-9.622, 2.719, 16.184], [-3.197, 2.754, 16.154], [0.02, 6.024, 16.208], [-6.163, 2.89, 16.277], [-12.697, 6.041, 16.215], [-12.292, 2.748, 16.225], [-3.395, 6.252, 16.285], [-7.864, 1.257, 16.169], [-14.02, 4.23, 16.183], [-1.729, 4.518, 16.197], [-11.007, 0.902, 16.212], [-4.86, 1.151, 16.146], [-4.772, 4.546, 16.183], [-10.928, 4.534, 16.16], [-1.73, 0.968, 16.251], [-7.874, 4.285, 16.243], [-14.026, 1.181, 16.151], [-14.202, 4.332, 18.43], [-11.066, 4.233, 18.257], [-7.643, 4.35, 18.426], [-4.97, 4.36, 18.378], [-1.532, 4.37, 18.365], [-13.922, 0.923, 18.298], [-10.78, 0.99, 18.368], [-8.058, 1.027, 18.342], [-4.616, 1.047, 18.362], [-1.938, 1.054, 18.477], [-0.211, 2.565, 18.327], [-12.533, 2.621, 18.406], [-9.392, 2.82, 18.391], [-6.353, 2.535, 18.438], [-3.247, 2.874, 18.327], [-0.215, 6.167, 18.394], [-12.444, 5.953, 18.408], [-9.413, 5.886, 18.354], [-6.353, 6.169, 18.343], [-3.243, 5.884, 18.44], [-12.703, 2.738, 20.569], [-9.222, 2.702, 20.582], [-6.496, 2.675, 20.579], [-3.33, 2.55, 20.451], [0.036, 2.735, 20.541], [-12.278, 6.085, 20.574], [-9.615, 6.062, 20.556], [-6.272, 5.856, 20.501], [-3.096, 6.014, 20.564], [-0.379, 6.019, 20.566], [-14.049, 0.901, 20.473], [-10.965, 1.249, 20.511], [-7.863, 0.874, 20.496], [-4.837, 0.948, 20.561], [-1.668, 1.149, 20.62], [-14.018, 4.576, 20.575], [-10.959, 4.264, 20.53], [-7.932, 4.472, 20.564], [-4.762, 4.274, 20.597], [-1.74, 4.207, 20.527], [-10.743, 1.0, 22.645], [-8.066, 0.995, 22.634], [-4.623, 0.894, 22.748], [-1.882, 1.001, 22.737], [-14.124, 1.173, 22.608], [-11.134, 4.355, 22.73], [-7.702, 4.31, 22.716], [-5.03, 4.285, 22.78], [-1.63, 4.506, 22.671], [-13.874, 4.378, 22.723], [-12.522, 6.171, 22.697], [-9.397, 5.85, 22.718], [-6.347, 6.09, 22.717], [-3.286, 5.818, 22.757], [-0.156, 6.093, 22.763], [-12.456, 2.579, 22.707], [-9.434, 2.81, 22.732], [-6.313, 2.456, 22.723], [-3.275, 2.746, 22.699], [-0.242, 2.751, 22.72]]}}, {"contact_face": "(111)", "contact_strains_percent": [6.8, 6.8], "area_angstrom2": 38.4, "formula": "N24Nb20Si48", "electron_barrier_eV": 1.0, "hole_barrier_eV": 0.12, "interface_energy_J_per_m2": 0.49, "k_mesh": [6, 6, 1], "largest_force_eV_per_angstrom": 0.098, "relaxation_settled": true, "thickest_mixed_layer_angstrom": 0.0, "contact_atoms": 44, "contact_atoms_over_3.6_angstrom_from_the_semiconductors": 28, "structure_from_the_learned_potential": {"lattice_angstrom": [[0.0, 6.662, 0.0], [-5.77, -3.331, 0.0], [-1.777, -0.06, 38.121]], "species": ["N", "N", "N", "N", "Nb", "Nb", "Nb", "Nb", "N", "N", "N", "N", "Si", "Si", "Si", "Si", "Si", "Si", "Si", "Si", "Si", "Si", "Si", "Si", "Si", "Si", "Si", "Si", "Si", "Si", "Si", "Si", "Si", "Si", "Si", "Si", "Si", "Si", "Si", "Si", "Si", "Si", "Si", "Si", "Si", "Si", "Si", "Si", "Si", "Si", "Si", "Si", "Si", "Si", "Si", "Si", "Si", "Si", "Si", "Si", "N", "N", "N", "N", "Nb", "Nb", "Nb", "Nb", "N", "N", "N", "N", "Nb", "Nb", "Nb", "Nb", "N", "N", "N", "N", "Nb", "Nb", "Nb", "Nb", "N", "N", "N", "N", "Nb", "Nb", "Nb", "Nb"], "cartesian_positions_angstrom": [[-5.83, 3.377, -15.503], [-2.868, 5.042, -15.555], [-2.932, 1.657, -15.516], [-5.724, -0.047, -15.498], [-1.932, 3.357, -14.363], [-4.965, 1.646, -14.345], [-4.613, -1.874, -14.29], [-1.808, 0.276, -14.235], [-3.799, -0.006, -13.446], [-0.798, 1.711, -13.163], [-1.095, 5.144, -13.208], [-3.864, 3.182, -13.163], [-3.822, -0.001, -11.651], [-0.196, 2.092, -11.52], [-1.667, 5.421, -11.541], [-3.833, 2.477, -11.518], [-1.903, 3.332, -10.494], [-5.751, 3.33, -10.471], [-3.844, 0.003, -8.513], [-1.916, 3.335, -8.158], [-5.765, 3.334, -8.146], [-3.84, -2.134, -7.47], [-1.992, 1.072, -7.47], [-5.692, 1.07, -7.466], [-1.923, 1.11, -5.104], [-3.846, -2.221, -5.104], [0.0, 4.442, -5.104], [0.0, 2.221, -4.318], [-1.923, -1.11, -4.318], [-3.846, 2.221, -4.318], [0.0, 2.221, -1.963], [-1.923, -1.11, -1.963], [-3.846, 2.221, -1.963], [-3.846, 0.0, -1.178], [0.0, 6.662, -1.178], [-1.923, 3.331, -1.178], [-3.846, 0.0, 1.178], [0.0, 6.662, 1.178], [-1.923, 3.331, 1.178], [-1.923, 1.11, 1.963], [-3.846, -2.221, 1.963], [0.0, 4.442, 1.963], [-1.923, 1.11, 4.318], [-3.846, -2.221, 4.318], [0.0, 4.442, 4.318], [0.0, 2.221, 5.104], [-1.923, -1.11, 5.104], [-3.846, 2.221, 5.104], [-3.853, 2.136, 7.468], [-5.702, -1.074, 7.469], [-2.001, -1.07, 7.466], [-1.929, 3.329, 8.143], [-0.009, 6.657, 8.155], [-3.852, -0.003, 8.512], [-1.933, 3.331, 10.465], [-5.783, 3.327, 10.488], [-1.718, 1.238, 11.511], [-3.851, 4.18, 11.508], [-0.246, 4.57, 11.531], [-3.864, -0.001, 11.631], [-1.106, 1.622, 13.153], [-3.826, 3.476, 13.158], [-0.814, 4.852, 13.2], [-3.896, 0.007, 13.428], [-2.757, 5.002, 14.339], [-0.105, 3.078, 14.218], [-3.048, 1.85, 14.291], [-5.744, -3.358, 14.348], [-4.817, 1.624, 15.546], [-4.754, -1.654, 15.505], [-1.963, 0.048, 15.476], [-1.85, 3.3, 15.495], [-0.949, 5.078, 16.599], [-3.809, 3.335, 16.522], [-0.916, 1.56, 16.593], [-3.805, -0.015, 16.814], [-5.641, 3.321, 17.872], [-2.826, 4.889, 17.896], [-5.84, -0.004, 17.827], [-2.81, 1.723, 17.877], [-1.827, 3.307, 19.21], [-4.716, 1.486, 19.07], [-1.857, -0.026, 18.889], [-4.745, -1.533, 19.038], [-0.864, 5.051, 20.217], [-3.819, 3.291, 20.236], [-0.88, 1.552, 20.234], [-3.616, -0.05, 20.28], [-2.783, 1.726, 21.505], [-5.648, -0.038, 21.277], [-2.745, 4.865, 21.508], [-5.646, 3.272, 21.581]]}, "structure_relaxed_in_r2scan": {"lattice_angstrom": [[0.0, 6.662, 0.0], [-5.77, -3.331, 0.0], [-1.749, 0.02, 38.009]], "species": ["N", "N", "N", "N", "Nb", "Nb", "Nb", "Nb", "N", "N", "N", "N", "Si", "Si", "Si", "Si", "Si", "Si", "Si", "Si", "Si", "Si", "Si", "Si", "Si", "Si", "Si", "Si", "Si", "Si", "Si", "Si", "Si", "Si", "Si", "Si", "Si", "Si", "Si", "Si", "Si", "Si", "Si", "Si", "Si", "Si", "Si", "Si", "Si", "Si", "Si", "Si", "Si", "Si", "Si", "Si", "Si", "Si", "Si", "Si", "N", "N", "N", "N", "Nb", "Nb", "Nb", "Nb", "N", "N", "N", "N", "Nb", "Nb", "Nb", "Nb", "N", "N", "N", "N", "Nb", "Nb", "Nb", "Nb", "N", "N", "N", "N", "Nb", "Nb", "Nb", "Nb"], "cartesian_positions_angstrom": [[-5.81, 3.319, -15.361], [-2.882, 5.099, -15.418], [-2.988, 1.678, -15.437], [-5.705, -0.083, -15.382], [-1.955, 3.357, -14.302], [-5.17, 1.538, -14.16], [-4.573, -1.899, -14.187], [-1.856, 0.373, -14.172], [-3.834, 0.023, -13.373], [-0.852, 1.738, -13.084], [-1.123, 5.124, -13.1], [-3.897, 3.185, -13.1], [-3.861, 0.024, -11.545], [-0.223, 2.123, -11.434], [-1.738, 5.458, -11.431], [-3.873, 2.484, -11.436], [-1.945, 3.353, -10.434], [-5.791, 3.356, -10.424], [-3.868, 0.01, -8.506], [-1.947, 3.345, -8.114], [-5.794, 3.346, -8.11], [-3.868, -2.126, -7.463], [-2.017, 1.081, -7.464], [-5.719, 1.082, -7.469], [-1.923, 1.11, -5.104], [-3.846, -2.221, -5.104], [0.0, 4.442, -5.104], [0.0, 2.221, -4.318], [-1.923, -1.11, -4.318], [-3.846, 2.221, -4.318], [0.0, 2.221, -1.963], [-1.923, -1.11, -1.963], [-3.846, 2.221, -1.963], [-3.846, 0.0, -1.178], [0.0, 6.662, -1.178], [-1.923, 3.331, -1.178], [-3.846, 0.0, 1.178], [0.0, 6.662, 1.178], [-1.923, 3.331, 1.178], [-1.923, 1.11, 1.963], [-3.846, -2.221, 1.963], [0.0, 4.442, 1.963], [-1.923, 1.11, 4.318], [-3.846, -2.221, 4.318], [0.0, 4.442, 4.318], [0.0, 2.221, 5.104], [-1.923, -1.11, 5.104], [-3.846, 2.221, 5.104], [-3.825, 2.122, 7.464], [-5.678, -1.088, 7.466], [-1.973, -1.089, 7.471], [-1.901, 3.311, 8.116], [0.023, 6.642, 8.121], [-3.827, -0.016, 8.502], [-1.906, 3.296, 10.432], [-5.752, 3.297, 10.442], [-1.705, 1.197, 11.444], [-3.824, 4.167, 11.447], [-0.188, 4.524, 11.44], [-3.837, -0.033, 11.556], [-1.078, 1.581, 13.095], [-3.803, 3.467, 13.112], [-0.802, 4.858, 13.11], [-3.865, -0.037, 13.384], [-2.525, 5.112, 14.168], [-0.074, 2.945, 14.185], [-3.126, 1.886, 14.198], [-5.743, -3.37, 14.314], [-4.817, 1.549, 15.431], [-4.717, -1.69, 15.452], [-1.995, 0.068, 15.394], [-1.891, 3.331, 15.37], [-0.851, 5.091, 16.462], [-3.853, 3.33, 16.482], [-0.989, 1.503, 16.535], [-3.854, -0.012, 16.866], [-5.699, 3.33, 17.84], [-2.722, 4.939, 17.822], [-5.887, -0.032, 17.751], [-2.854, 1.759, 17.83], [-1.724, 3.302, 19.145], [-4.8, 1.492, 19.024], [-1.955, 0.034, 18.876], [-4.653, -1.485, 19.0], [-0.96, 5.061, 20.199], [-3.75, 3.341, 20.182], [-0.83, 1.579, 20.192], [-3.566, 0.04, 20.271], [-2.698, 1.836, 21.49], [-5.6, 0.018, 21.158], [-2.828, 4.911, 21.561], [-5.594, 3.339, 21.539]]}}, {"contact_face": "(111)", "contact_strains_percent": [-6.8, -6.8], "area_angstrom2": 51.3, "formula": "N35Nb28Si55", "electron_barrier_eV": 0.25, "hole_barrier_eV": 0.86, "interface_energy_J_per_m2": 0.52, "rough_electron_barriers_at_the_semiconductors_upper_and_lower_faces_from_the_field_in_its_middle_eV": [0.44, 0.07], "k_mesh": [4, 4, 1], "largest_force_eV_per_angstrom": 0.154, "relaxation_settled": true, "thickest_mixed_layer_angstrom": 0.0, "contact_atoms": 63, "contact_atoms_over_3.6_angstrom_from_the_semiconductors": 33, "structure_from_the_learned_potential": {"lattice_angstrom": [[7.693, 0.0, 0.0], [-3.846, 6.662, 0.0], [0.274, 1.41, 34.105]], "species": ["N", "N", "N", "N", "N", "N", "N", "Nb", "Nb", "Nb", "Nb", "Nb", "Nb", "Nb", "N", "N", "N", "N", "N", "N", "N", "Si", "Si", "Si", "Si", "Si", "Si", "Si", "Si", "Si", "Si", "Si", "Si", "Si", "Si", "Si", "Si", "Si", "Si", "Si", "Si", "Si", "Si", "Si", "Si", "Si", "Si", "Si", "Si", "Si", "Si", "Si", "Si", "Si", "Si", "Si", "Si", "Si", "Si", "Si", "Si", "Si", "Si", "Si", "Si", "Si", "Si", "Si", "Si", "Si", "Si", "Si", "Si", "Si", "Si", "Si", "N", "Nb", "N", "N", "N", "N", "N", "N", "Nb", "Nb", "Nb", "Nb", "Nb", "Nb", "N", "N", "N", "N", "N", "N", "N", "Nb", "Nb", "Nb", "Nb", "Nb", "Nb", "Nb", "N", "N", "N", "N", "N", "N", "N", "Nb", "Nb", "Nb", "Nb", "Nb", "Nb", "Nb"], "cartesian_positions_angstrom": [[6.077, 0.274, -14.405], [1.055, 1.298, -14.419], [4.434, 5.119, -14.418], [1.677, 4.055, -14.23], [-1.172, 3.219, -14.244], [-0.473, 6.096, -14.245], [3.852, 2.228, -14.152], [-3.835, 6.67, -13.018], [1.244, 5.751, -12.93], [-1.727, 4.876, -12.932], [0.506, 2.731, -12.932], [5.548, 1.772, -12.851], [3.41, 3.929, -12.849], [2.608, 0.988, -12.85], [4.258, 0.537, -11.617], [5.12, 3.434, -11.62], [2.178, 2.728, -11.625], [-2.201, 6.362, -11.209], [-0.543, 1.581, -11.211], [2.767, 5.408, -11.212], [0.005, 4.451, -11.001], [-0.52, 6.213, -10.558], [-1.255, 3.115, -10.562], [1.794, 4.025, -10.561], [-3.839, 6.67, -10.438], [-0.1, 6.618, -8.268], [-1.824, 3.261, -8.272], [1.946, 3.444, -8.273], [-3.84, 6.664, -8.137], [5.716, 1.057, -7.48], [1.912, 1.189, -7.48], [3.929, 4.419, -7.481], [0.007, 4.44, -7.409], [1.923, 1.11, -5.104], [0.0, 4.442, -5.104], [5.77, 1.11, -5.104], [3.846, 4.442, -5.104], [3.846, 2.221, -4.318], [1.923, 5.552, -4.318], [0.0, 2.221, -4.318], [-1.923, 5.552, -4.318], [3.846, 2.221, -1.963], [1.923, 5.552, -1.963], [0.0, 2.221, -1.963], [-1.923, 5.552, -1.963], [-1.923, 3.331, -1.178], [-3.846, 6.662, -1.178], [1.923, 3.331, -1.178], [0.0, 6.662, -1.178], [-1.923, 3.331, 1.178], [-3.846, 6.662, 1.178], [1.923, 3.331, 1.178], [0.0, 6.662, 1.178], [0.0, 4.442, 1.963], [1.923, 1.11, 1.963], [3.846, 4.442, 1.963], [5.77, 1.11, 1.963], [0.0, 4.442, 4.318], [1.923, 1.11, 4.318], [3.846, 4.442, 4.318], [5.77, 1.11, 4.318], [1.923, 5.552, 5.104], [3.846, 2.221, 5.104], [-1.923, 5.552, 5.104], [0.0, 2.221, 5.104], [1.918, 5.552, 7.404], [-0.018, 2.272, 7.487], [3.889, 2.202, 7.488], [-1.969, 5.517, 7.488], [1.967, 3.348, 8.206], [7.646, 0.035, 8.21], [-0.015, 6.607, 8.212], [-1.931, 3.33, 8.384], [2.246, 3.793, 10.482], [7.133, 0.054, 10.49], [0.237, 6.15, 10.491], [1.926, 5.553, 10.87], [-1.926, 3.332, 11.069], [3.842, 3.713, 11.176], [-0.627, 4.808, 11.202], [6.407, 1.47, 11.206], [1.422, 2.779, 11.601], [-3.11, 6.498, 11.596], [3.629, 0.711, 11.608], [3.165, 2.405, 12.796], [-1.434, 6.052, 12.798], [0.209, 1.522, 12.808], [3.734, 5.074, 12.918], [0.633, 4.219, 12.928], [5.282, 0.678, 12.924], [6.944, 0.087, 14.174], [0.282, 5.958, 14.154], [2.386, 3.93, 14.182], [1.937, 1.114, 14.079], [4.716, 2.046, 14.325], [-0.318, 3.04, 14.287], [-2.473, 4.906, 14.345], [-2.981, 6.606, 15.614], [3.494, 0.76, 15.603], [1.378, 2.62, 15.607], [-0.769, 4.664, 15.575], [6.421, 1.687, 15.578], [4.06, 3.609, 15.525], [1.893, 5.558, 15.56], [3.591, 5.235, 16.907], [-1.385, 6.145, 17.071], [0.282, 1.438, 17.162], [5.766, 3.327, 16.863], [5.2, 0.493, 16.991], [3.045, 2.383, 16.993], [0.859, 4.266, 17.015], [2.065, 1.1, 18.407], [4.662, 2.126, 18.415], [2.569, 3.991, 18.412], [0.301, 5.861, 18.47], [-0.353, 3.128, 18.395], [-2.511, 4.819, 18.41], [6.792, 0.031, 18.377]]}, "structure_relaxed_in_r2scan": {"lattice_angstrom": [[7.693, 0.0, 0.0], [-3.846, 6.662, 0.0], [0.509, 1.444, 34.148]], "species": ["N", "N", "N", "N", "N", "N", "N", "Nb", "Nb", "Nb", "Nb", "Nb", "Nb", "Nb", "N", "N", "N", "N", "N", "N", "N", "Si", "Si", "Si", "Si", "Si", "Si", "Si", "Si", "Si", "Si", "Si", "Si", "Si", "Si", "Si", "Si", "Si", "Si", "Si", "Si", "Si", "Si", "Si", "Si", "Si", "Si", "Si", "Si", "Si", "Si", "Si", "Si", "Si", "Si", "Si", "Si", "Si", "Si", "Si", "Si", "Si", "Si", "Si", "Si", "Si", "Si", "Si", "Si", "Si", "Si", "Si", "Si", "Si", "Si", "Si", "N", "Nb", "N", "N", "N", "N", "N", "N", "Nb", "Nb", "Nb", "Nb", "Nb", "Nb", "N", "N", "N", "N", "N", "N", "N", "Nb", "Nb", "Nb", "Nb", "Nb", "Nb", "Nb", "N", "N", "N", "N", "N", "N", "N", "Nb", "Nb", "Nb", "Nb", "Nb", "Nb", "Nb"], "cartesian_positions_angstrom": [[6.002, 0.21, -14.418], [0.971, 1.318, -14.489], [4.451, 5.104, -14.461], [1.683, 4.018, -14.265], [-1.192, 3.222, -14.4], [-0.535, 6.136, -14.24], [3.779, 2.192, -14.297], [-3.862, 6.658, -13.085], [1.131, 5.687, -12.973], [-1.662, 4.756, -12.969], [0.447, 2.787, -12.971], [5.428, 1.802, -12.928], [3.51, 3.851, -12.887], [2.547, 1.089, -12.901], [4.211, 0.508, -11.672], [5.105, 3.432, -11.56], [2.134, 2.755, -11.66], [-2.219, 6.36, -11.232], [-0.552, 1.566, -11.216], [2.746, 5.412, -11.245], [-0.009, 4.449, -10.948], [-0.563, 6.219, -10.596], [-1.254, 3.067, -10.57], [1.795, 4.047, -10.598], [-3.849, 6.662, -10.492], [-0.119, 6.625, -8.278], [-1.816, 3.23, -8.263], [1.958, 3.454, -8.283], [-3.84, 6.655, -8.175], [5.712, 1.033, -7.476], [1.899, 1.198, -7.481], [3.944, 4.414, -7.48], [0.006, 4.44, -7.415], [1.923, 1.11, -5.104], [0.0, 4.442, -5.104], [5.77, 1.11, -5.104], [3.846, 4.442, -5.104], [3.846, 2.221, -4.318], [1.923, 5.552, -4.318], [0.0, 2.221, -4.318], [-1.923, 5.552, -4.318], [3.846, 2.221, -1.963], [1.923, 5.552, -1.963], [0.0, 2.221, -1.963], [-1.923, 5.552, -1.963], [-1.923, 3.331, -1.178], [-3.846, 6.662, -1.178], [1.923, 3.331, -1.178], [0.0, 6.662, -1.178], [-1.923, 3.331, 1.178], [-3.846, 6.662, 1.178], [1.923, 3.331, 1.178], [0.0, 6.662, 1.178], [0.0, 4.442, 1.963], [1.923, 1.11, 1.963], [3.846, 4.442, 1.963], [5.77, 1.11, 1.963], [0.0, 4.442, 4.318], [1.923, 1.11, 4.318], [3.846, 4.442, 4.318], [5.77, 1.11, 4.318], [1.923, 5.552, 5.104], [3.846, 2.221, 5.104], [-1.923, 5.552, 5.104], [0.0, 2.221, 5.104], [1.92, 5.555, 7.403], [-0.034, 2.302, 7.479], [3.885, 2.2, 7.494], [-1.955, 5.513, 7.487], [1.961, 3.35, 8.224], [7.659, 0.059, 8.142], [-0.011, 6.605, 8.246], [-1.953, 3.334, 8.41], [2.307, 3.81, 10.514], [7.231, 0.084, 10.425], [0.335, 6.156, 10.548], [2.037, 5.591, 10.875], [-1.833, 3.356, 11.118], [3.902, 3.736, 11.161], [-0.453, 4.787, 11.31], [6.565, 1.51, 11.171], [1.554, 2.821, 11.7], [-2.925, 6.457, 11.378], [3.796, 0.733, 11.654], [3.43, 2.457, 12.788], [-1.396, 6.122, 12.812], [0.462, 1.311, 12.77], [3.875, 5.218, 12.908], [0.756, 4.218, 13.037], [5.502, 0.782, 12.93], [7.057, 0.123, 14.341], [0.455, 5.987, 14.073], [2.552, 3.967, 14.087], [2.16, 1.196, 14.137], [4.876, 2.076, 14.394], [-0.223, 3.015, 14.158], [-2.323, 4.973, 14.379], [-2.749, 6.683, 15.683], [3.717, 0.691, 15.593], [1.506, 2.731, 15.615], [-0.595, 4.685, 15.61], [6.637, 1.836, 15.611], [4.216, 3.687, 15.463], [1.974, 5.458, 15.571], [3.752, 5.283, 16.84], [-1.178, 6.17, 17.132], [0.473, 1.475, 17.165], [5.887, 3.392, 16.862], [5.464, 0.494, 16.926], [3.216, 2.382, 16.894], [0.945, 4.299, 17.144], [2.287, 1.195, 18.421], [4.85, 2.088, 18.337], [2.725, 4.011, 18.338], [0.54, 5.997, 18.504], [-0.269, 3.062, 18.418], [-2.386, 4.842, 18.36], [7.023, 0.01, 18.364]]}}], "notes_on_the_results": {"notes": ["at this strain the contact's ideal crystal is unstable, and distorts in the cell as it does in the bulk; the interface energy is rough, since a thin film needn't distort just as that bulk does, and each 0.03 eV an atom between them is worth about 0.3 J/m², or 33% of the interface energy", "at electron barriers under 0.11 eV the Fermi level is inside r²SCAN's own conduction band, whose electrons may hold the barrier up", "at hole barriers under 0.25 eV the Fermi level is inside r²SCAN's own valence band, whose holes may hold the barrier up", "the search could add or remove atoms at the chemical potentials given, as if from a reservoir, and the interface energy includes what that gained; had the two crystals been their only source, with pure elements left over, the same cells would give 1.58 J/m², or less if those elements reacted in turn"]}, "run_times": ["structure search with the learned potential PET-MAD, 7 runs (92 to 268 atoms): 338 to 1,218 s each on 16 vCPUs (AMD EPYC, Intel Xeon).", "r²SCAN relaxation in our DFT code, 4 runs (92 to 268 atoms): 83 to 1,410 s each on 16 vCPUs (AMD EPYC, Intel Xeon).", "r²SCAN single point in our DFT code (216 atoms): 850 s on 16 vCPUs (AMD EPYC).", "r²SCAN single point in our DFT code (268 atoms): 167 s on 60 vCPUs (Intel Xeon).", "r²SCAN single point in our DFT code, 2 runs (92 to 118 atoms): 69 to 136 s each on 16 vCPUs (AMD EPYC, Intel Xeon).", "r²SCAN single points of the bulk references in our DFT code (2 atoms): 8 s on 16 vCPUs (Intel Xeon).", "relaxation of the strained bulk contact with the learned potential PET-MAD, 4 runs (2 atoms): 15 to 25 s each on 4 vCPUs (AMD EPYC).", "relaxations of a shaken bulk supercell with the learned potential PET-MAD, 4 runs (32 to 80 atoms): 29 to 58 s each on 16 vCPUs (AMD EPYC, Intel Xeon).", "r²SCAN relaxation of a bulk supercell of the contact in our DFT code, 4 runs (32 to 80 atoms): 46 to 777 s each on 16 vCPUs (Intel Xeon).", "r²SCAN single point of a bulk supercell of the contact in our DFT code, 8 runs (32 to 80 atoms): 32 to 159 s each on 16 vCPUs (AMD EPYC, Intel Xeon)."]}